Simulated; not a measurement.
{"formula": "Mo2Cr3B2", "space_group": "C2/m", "property": "altermagnetism and spin splitting", "method": {"name": "r²SCAN", "program": "dft", "known_error": "Its classing of a given order agreed with a second analysis for all 137 antiferromagnets in our tests, so it is as sure as the calculated order and structure."}, "notes": ["The remaining notes are on the crystal's structure and ground state.", "r²SCAN puts the magnetic metals Cr, Fe and Co too low in energy beside many of their compounds, so one that has been made can seem unstable, most of all where that element is among its competing phases.", "r²SCAN can give a metal moments that are too large, or that the real one lacks, and can choose the wrong order."], "structure": {"cell": {"a": 8.669, "b": 3.049, "c": 5.861, "beta": 97.54}, "sites": [["Mo", "4i", 0.3667, 0, 0.6371], ["Cr", "2a", 0, 0, 0], ["Cr", "4i", 0.32, 0, 0.1434], ["B", "4i", 0.071, 0, 0.6303]], "relaxed_in": "r²SCAN", "starting_structure": "a calculated one from the Alexandria database"}, "values": {"is_altermagnet": false, "largest_spin_moment_within_a_sphere_μB": 1.4}, "ground_state": {"method": "r²SCAN", "program": "dft", "energy_above_hull_meV_per_atom": 74, "magnetic_order": "antiferromagnetic"}, "notes_on_the_results": {"notes": ["In the calculated order, spins are opposed in all of the Cr1–Cr2 pairs at 2.41 Å and in all of the Cr2–Cr2 pairs at 2.47 Å. An element's sites are numbered as they come in the structure. The real crystal's pattern can be another.", "It isn't an altermagnet, since a translation takes one spin's atoms to the other's, which makes the two spins' bands the same at every k-point. None of the orders that were searched is one."]}}